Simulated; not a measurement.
{"formula": "PrOBr", "space_group": "P4/nmm", "property": "point defect", "of": {"defect": "Br vacancy"}, "method": {"name": "HSE06 supercell at one k-point, with the atoms held where r²SCAN+rVV10 left them after a search in PBEsol, and corrected for its size", "program": "VASP 6.6.1, with our DFT code for the band gap and the permittivities, and pydefect 0.10.1 for the correction", "known_error": "Seven anion vacancies' levels were 0.5 eV from measured ones on average."}, "notes": ["Charges from +1 to −1 were calculated, in a supercell of 48 atoms whose images lie 11.0 Å apart. There, at one mean-value k-point, away from Γ, VASP relaxed five defect structures with PBEsol, and then, with r²SCAN+rVV10, the best at each charge that the defect held. A relaxation stops, often at its first step in the second functional, once it is predicted to gain under 4 meV more in the first or 8 meV in the second, and that gain is counted. One that runs out of steps may have up to 50 meV left. The size correction (after Kumagai and Oba) uses a static permittivity of 10.6 to 13.8 by axis.", "The remaining notes are on the crystal's structure and ground state.", "Pr is calculated as trivalent, with its 4f electrons held in the core, so their moment and levels are left out. Its PAW file is pslibrary's, regenerated with an added f projector that was set by agreement with VASP.", "Pr's filled 4f level can really lie above the anions' bands, and narrow the gap greatly.", "The gap in r²SCAN+rVV10 is usually too narrow, unless a real 4f level lies inside it."], "caution": "Some of these results are doubtful; see the notes after them.", "structure": {"origin_choice": 2, "cell": {"a": 4.107, "c": 7.364}, "sites": [["Pr", "2c", 0.25, 0.25, 0.1613], ["O", "2a", 0.75, 0.25, 0], ["Br", "2c", 0.25, 0.25, 0.636]], "relaxed_in": "r²SCAN+rVV10", "starting_structure": "a measured one from the Crystallography Open Database"}, "values": {"host_band_gap_eV": 5.53, "stable_charges": [1, 0, -1], "transition_levels": [{"charges": "+1/0", "above_valence_band_eV": 4.29, "below_conduction_band_eV": 1.23}, {"charges": "0/-1", "above_valence_band_eV": 4.88, "below_conduction_band_eV": 0.64}]}, "ground_state": {"method": "r²SCAN+rVV10", "program": "our DFT code", "energy_above_hull_meV_per_atom": 0, "magnetic_order_without_4f_moments": "none"}, "notes_on_the_results": {"notes": ["VASP then ran HSE06 on three of the defect's structures and on the perfect cell, with the atoms held. Those are the states that were stable in r²SCAN or might become so, and the hybrid hasn't tested any other charge. The valence-band top is the perfect cell's highest level, moved by r²SCAN's step from its k-point to the true top, and the gap of 5.5 eV is HSE06's by our DFT code. The 4f electrons of Pr are held in the core, so any band edge, level or trapping that they would bring is left out.", "As the Fermi level rises through the gap, the defect's charge goes from +1 to 0, then −1. (+1/0) lies 4.29 eV above the valence-band top and 1.23 eV below the conduction-band bottom. (0/−1) lies 4.88 eV above the valence-band top and 0.64 eV below the conduction-band bottom.", "Counting from the valence-band top, the study from r²SCAN+rVV10's energies, in the same gap, has (+1/0) at 4.10 eV; (0/−1) at 4.85 eV.", "At a charge of +1, its 6 nearest Pr (at first 3.27 to 3.87 Å away) move about 0.05 Å outwards, its 4 nearest O (at first 3.38 Å away) move about 0.1 Å inwards, and its 4 nearest Br (at first 3.53 Å away) move about 0.2 Å inwards. At a charge of 0, with one unpaired electron and 61% of the atoms' spin on four Pr, its 6 nearest Pr (at first 3.27 to 3.87 Å away) move by under 0.05 Å on average, its 4 nearest O (at first 3.38 Å away) move by under 0.05 Å on average, and its 4 nearest Br (at first 3.53 Å away) move about 0.1 Å inwards. At a charge of −1, its 6 nearest Pr (at first 3.27 to 3.87 Å away) move about 0.1 Å inwards, its 4 nearest O (at first 3.38 Å away) move about 0.05 Å outwards, and its 4 nearest Br (at first 3.53 Å away) move about 0.05 Å inwards.", "HSE06 often makes so wide a gap too narrow, by a few tenths of an eV or, in the widest, by over 2 eV, so levels may lie further from one edge or both than is given, and one just inside the true gap may be missed."]}, "run_times": {"this_property": ["Our DFT code, r²SCAN single point, 2 runs (6 atoms): 6 s (64 k-points) and 9 s (294 k-points) on 4 vCPUs (AMD EPYC).", "Our DFT code, r²SCAN single point with band energies, 3 runs (6 atoms): from 5 s (144 k-points, bands at 4 k-points) to 8 s (64 k-points, bands at 66 k-points) on 4 vCPUs (AMD EPYC), summing to 20 s.", "Our DFT code, HSE06 single point with band energies (6 atoms, 75 k-points, bands at 3 k-points): 34 s on 16 vCPUs (AMD EPYC).", "Our DFT code, r²SCAN DFPT Γ-point phonons, permittivity and Born charges with their ground state (6 atoms, 64 k-points, 64-point k-mesh for the field's response in a reduced basis, 288-point k-mesh for the sum of the electric susceptibility): 91 s on 4 vCPUs (AMD EPYC).", "pydefect, finite-size charge corrections, 7 runs: 2 to 3 s each on 4 vCPUs (AMD EPYC), summing to 18 s.", "Its runs, timed or not, include those on the perfect crystal, and the semilocal search for the defect's structures."]}}